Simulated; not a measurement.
{"step": "CH3C(O)2CHC(CH3)O* + O* → CH3C(O)2CHC(CH2)O* + OH*", "face": "Rh(211)", "about": "Part of a network of reactions for the thermal atomic layer deposition of Rh on itself. The slab was cut from the crystal at rev-vdW-DF2's lattice (a = 3.811 Å), and is 8.4 Å thick, with its lowest 50% of atoms held. It has (111) terraces three atoms wide, between (100) steps. In rev-vdW-DF2's tests of this slab with Cl, CO and an adatom, a finer k-mesh than the energies' moved an energy of adsorption by up to 0.02 eV (1.3%), a wider cell (where the site was the same) by 0.006 eV (0.4%), and more held layers by 0.03 eV (1.7%), where the percentages are of those energies' mean size. The clean slab has no moment in rev-vdW-DF2, but r²SCAN+rVV10 has a magnetic state that is 2 meV an atom lower, which isn't used.", "method": "Plane-wave PAW DFT in our DFT code. rev-vdW-DF2 made the structures and vibrations, from starts that learned potentials proposed, and r²SCAN+rVV10, optB88-vdW and RPBE are single points on those structures. optB88-vdW is close kin to rev-vdW-DF2, so their agreement shows little, and RPBE has no dispersion, so it binds large fragments too weakly. A star marks what is adsorbed. Each fragment is alone in its cell on a clean face, where a film that grows is crowded and rough. Energies are electronic, with no zero-point energy unless they say so. The slab is Rh72, with its lowest 36 atoms held, in a cell of 1.07 nm² by 25 Å, with a dipole correction. Its k-mesh is 2×2 shifted for structures and 3×3 for energies, which are extrapolated from a Gaussian smearing of 0.2 eV. Each energy had a search for lower electronic states. rev-vdW-DF2's also tested for a magnet, and the other methods have spin only where it found one. Wavenumbers are with the slab held still, so by the reduced mass the stretch of a bond to one of its atoms is too low, by up to about half where that atom is much the lighter. Reactants and products are each at their lowest found, and apart, from runs that aren't among those timed here. Atoms count as bonded within 1.22 times the sum of their covalent radii plus 0.1 Å, and hollows of different stacking aren't told apart.", "search": "The learned potential PET-MAD began 18 scans and 40 guesses with the bonds half made, and refined the lowest, which it also tried at 24 other places. Another learned potential climbed from 32 copies of the lowest tops. DFT tried 3 of the lowest paths, and a lower one may exist. Moves between sites and conformers are taken to be faster than the step. One calculator jumped between all these structures, which is the likely cause of any warning on its trajectory's energy.", "known_errors": ["Against 15 barriers of small molecules on Ru, Rh, Ir and NiAl, derived from measurements (three are those of functionals that match molecular beams, one of them RPBE), the mean absolute error was 0.41 eV (46% of the mean size) in rev-vdW-DF2, 0.50 (55%) in r²SCAN+rVV10, 0.35 (39%) in optB88-vdW and 0.16 (18%) in RPBE. On average rev-vdW-DF2 put the 7 from the gas 0.56 eV (77%) too low, the 5 splittings on the surface 0.29 eV (31%) too low and the 3 recombinations 0.28 eV (22%) too high. In rev-vdW-DF2, 29 differences between them of over 0.2 eV (0.87 on average) were 58% off, and 86% had the right sign. So rev-vdW-DF2 missed our pass mark (0.2 eV and 25%, with differences under 50% off and 85% right in sign). RPBE met it. Trends between faces are barely tested. No measured case had a halogen, a precursor or a large ligand, or was on Mo or a silicide.", "A random 162 steps were searched again on PET-MAD alone, about three times as hard and from another seed. In rev-vdW-DF2 its top was over 0.1 eV lower (about 14% of a typical barrier) in 24, and that much higher in 11. Only 10 of the lower ones were converged saddles that lead to the products, and those were at most 0.5 eV lower.", "As a test of the program alone, VASP made r²SCAN+rVV10 single points on the same structures for 1099 steps of smaller fragments without spin. Its barriers differed from our DFT code's by a mean 0.004 eV (0.6% of their mean size), and by at most 0.03."], "outcome": "The top is a saddle that was converged on DFT's forces, with a negative curvature along its mode. DFT relaxations from its two sides gave the structures before and after it. Those could stop at 0.05 eV/Å, so either may be a shelf and no true minimum.", "top_above_the_reactants_eV": {"rev-vdW-DF2": 0.98, "r²SCAN+rVV10": 1.04, "optB88-vdW": 0.98, "RPBE": 1.02, "range": "0.06 eV, 6% of their mean size (0.06 eV without RPBE)"}, "reaction_energy_eV": {"rev-vdW-DF2": -0.6, "r²SCAN+rVV10": -0.71, "optB88-vdW": -0.55, "RPBE": -0.43, "range": "0.28 eV, 49% of their mean size (0.16 eV without RPBE)", "signs": "agree"}, "rates": {"about": "By transition-state theory, at kT/h over the highest in free energy of the top and the two sides, with no tunnelling, diffusion or count of equivalent paths. Where two fragments meet, a constant is per site, and is to be multiplied by both coverages. The adsorbate's atoms vibrate harmonically on a rigid slab, with imaginary modes and those under 50 cm⁻¹ raised to that, which understates the entropy of what is loosely bound.", "°C": [200, 300, 400], "forward": {"rev-vdW-DF2_zero_point_change_to_the_top_eV": -0.1, "rev-vdW-DF2_prefactor_over_the_top_at_300_°C_per_s": "1.3e+12", "log10_rate_constant_per_s": {"rev-vdW-DF2": [2.8, 4.4, 5.5], "r²SCAN+rVV10": [2.1, 3.9, 5.1], "optB88-vdW": [2.8, 4.4, 5.6], "RPBE": [2.4, 4.1, 5.3], "range": [0.7, 0.5, 0.5], "range_without_RPBE": [0.7, 0.5, 0.5]}}, "backward": {"rev-vdW-DF2_zero_point_change_to_the_top_eV": -0.12, "rev-vdW-DF2_prefactor_over_the_top_at_300_°C_per_s": "4.2e+12", "log10_rate_constant_per_s": {"rev-vdW-DF2": [-2.9, -0.2, 1.7], "r²SCAN+rVV10": [-4.7, -1.7, 0.5], "optB88-vdW": [-2.4, 0.2, 2.1], "RPBE": [-1.5, 1.0, 2.8], "range": [3.2, 2.7, 2.3], "range_without_RPBE": [2.3, 1.9, 1.6]}}}, "in_rev-vdW-DF2": {"apart": {"CH3C(O)2CHC(CH3)O*": "C to 1 Rh (×2); O to 2 Rh (×3)", "O*": "O to 2 Rh", "CH3C(O)2CHC(CH2)O*": "C to 1 Rh (×2); O to 1 Rh; O to 2 Rh (×2)", "OH*": "O to 2 Rh"}, "along_the_path": {"before": {"eV_against_the_top_on_the_structures_mesh": -0.68, "parting_C1–H2_Å": 1.1, "forming_H2–O16_Å": 2.37, "bonded": "O to 1 Rh; C to 1 Rh; O to 2 Rh (×3)"}, "top": {"eV_against_the_top_on_the_structures_mesh": 0.0, "parting_C1–H2_Å": 1.43, "forming_H2–O16_Å": 1.2, "bonded": "O to 1 Rh; C to 1 Rh; O to 2 Rh (×3)"}, "after": {"eV_against_the_top_on_the_structures_mesh": -0.17, "parting_C1–H2_Å": 2.07, "forming_H2–O16_Å": 1.0, "bonded": "O to 1 Rh; C to 1 Rh; O to 2 Rh (×3)"}}, "at_the_top": {"bonds_to_the_slab_Å": {"O6–Rh(s)": [2.1], "C7–Rh(s)": [2.11], "O14–Rh(s)": [2.06, 2.11], "O15–Rh(s)": [2.04, 2.1], "O16–Rh(s)": [1.99, 2.0]}, "own_bonds_Å": {"C1–C5": 1.41, "C5–O6": 1.3, "C5–C7": 1.49, "C7–C9": 1.53, "C9–C10": 1.53, "C9–O14": 1.43, "C9–O15": 1.42, "H2–O16": 1.2}, "bader_charge_e": -1.83, "bader_charges_e": {"C1": -0.16, "C5": 0.7, "O6": -1.05, "C7": -0.1, "C9": 0.93, "C10": 0.02, "O14": -0.94, "O15": -0.94, "O16": -0.88}, "work_function_eV": {"clean": 5.15, "with_it": 4.82}, "d_band_centre_of_the_bonded_atoms_when_clean_eV": -1.73, "largest_move_of_a_slab_atom_Å": 0.19, "wavenumbers_cm-1": "1204i 107 121 155 180 200 227 241 263 280 297 318 418 433 460 508 528 538 554 597 640 671 676 780 811 876 917 932 981 1001 1044 1075 1135 1185 1232 1257 1295 1340 1377 1421 1422 1468 2942 2960 3013 3020 3038 3112", "structure_Å": "C1 0.00 0.00 3.11; H2 1.11 0.41 2.30; H3 -0.38 0.90 3.60; H4 0.50 -0.73 3.75; C5 -0.71 -0.48 1.99; O6 -1.67 0.22 1.46; C7 -0.22 -1.73 1.33; H8 0.71 -2.06 1.82; C9 -1.20 -2.91 1.36; C10 -1.57 -3.34 2.78; H11 -2.24 -4.21 2.72; H12 -0.67 -3.62 3.34; H13 -2.09 -2.52 3.29; O14 -0.53 -4.00 0.73; O15 -2.38 -2.52 0.69; O16 1.89 0.79 1.47; Rh(s) -1.82 0.48 -0.62; Rh(s) 0.27 -1.22 -0.65; Rh(s) -0.06 -3.76 -1.32; Rh(s) -1.58 -5.62 0.02; Rh(s) -2.18 -2.05 -1.34; Rh(s) -3.71 -3.92 0.01; Rh(s) 0.66 1.43 0.03; Rh(s) 2.72 -0.36 0.08"}}, "run_times": ["a search for a fragment's poses with the learned potential PET-MAD (87 atoms): 802 s on 16 vCPUs (AMD EPYC).", "a search for a step's saddles with the learned potential PET-MAD (88 atoms): 1,804 s on 16 vCPUs (Intel Xeon).", "rev-vdW-DF2 search for a saddle and its ends in our DFT code, with the learned potential PET-MAD choosing the steps (88 atoms): 748 s on 16 vCPUs (AMD EPYC).", "rev-vdW-DF2 relaxation of a slab in our DFT code (72 atoms): 34 s on 16 vCPUs (AMD EPYC).", "rev-vdW-DF2 single point on a slab in our DFT code, with a search for lower electronic states, 3 runs (72 to 88 atoms): 25 to 363 s each on 16 vCPUs (AMD EPYC).", "r²SCAN+rVV10 single point on a slab in our DFT code, with a search for lower electronic states, 2 runs (72 to 88 atoms): 122 to 585 s each on 16 vCPUs (AMD EPYC, Intel Xeon).", "optB88-vdW single point on a slab in our DFT code, with a search for lower electronic states, 2 runs (72 to 88 atoms): 38 to 234 s each on 16 vCPUs (AMD EPYC, Intel Xeon).", "RPBE single point on a slab in our DFT code, with a search for lower electronic states, 2 runs (72 to 88 atoms): 29 to 42 s each on 16 vCPUs (AMD EPYC).", "searches for saddles and their ends with a learned potential, and not DFT (88 atoms): 18 s on one shared H100.", "rev-vdW-DF2 force constants of an adsorbate by finite differences in our DFT code, 3 runs (88 atoms): 801 to 1,219 s each on 16 vCPUs (AMD EPYC, Intel Xeon)."]}